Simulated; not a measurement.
{"formula": "Bi2CdS4", "space_group": "C2/m", "property": "relaxed structure and ground state", "method": {"name": "PBE", "program": "VASP 6.6.1", "in_general": "The crystal is relaxed with density functional theory in VASP, a plane-wave PAW code, using PBE, a GGA functional, with spin. DFT starts from a learned potential's guess (PET-MAD or PET-OMat) where that lies near the starting structure, and from the starting structure too where the guess goes far. A few collinear magnetic orders are tried wherever a moment survives, and the relaxation keeps the starting symmetry unless such an order lowers it. All this is at 0 K, for perfectly ordered crystals, without zero-point energy, spin–orbit coupling, a Hubbard U or long-range dispersion forces. VASP gives the energies, forces and stresses, and our own optimiser moves the atoms and the cell, with the stress corrected for the finite cutoff.", "caveats": ["Spin–orbit coupling, which is left out, may narrow or close this gap. In our tests on 266 insulators with bismuth, pooled over methods from PBE and r²SCAN to hybrids and G₀W₀, it took 0.45 eV off the gap in the median, and up to 1.7."]}, "structure": {"cell": {"a": 13.311, "b": 4.028, "c": 14.952, "beta": 116.02}, "sites": [["Bi", "4i", 0.2187, 0, 0.3698], ["Bi", "4i", 0.3483, 0, 0.1366], ["Cd", "2a", 0, 0, 0], ["Cd", "2c", 0, 0, 0.5], ["S", "4i", 0.0024, 0, 0.1729], ["S", "4i", 0.1721, 0, 0.6777], ["S", "4i", 0.3335, 0, 0.9555], ["S", "4i", 0.3878, 0, 0.5529]], "relaxed_in": "PBE", "starting_structure": "a calculated one from the Open Quantum Materials Database", "before_relaxation": {"space_group": "C2/m", "cell": {"a": 13.383, "b": 4.022, "c": 14.665, "beta": 116.51}, "sites": [["Bi", "4i", 0.2178, 0, 0.3686], ["Bi", "4i", 0.3482, 0, 0.1395], ["Cd", "2a", 0, 0, 0], ["Cd", "2c", 0, 0, 0.5], ["S", "4i", 0.0026, 0, 0.1753], ["S", "4i", 0.1722, 0, 0.6798], ["S", "4i", 0.332, 0, 0.9537], ["S", "4i", 0.389, 0, 0.5576]]}}, "values": {"volume_Å3_per_atom": 25.73, "density_g_per_cm3": 6.07, "formation_energy_eV_per_atom": -0.426, "band_gap_eV": 1.44, "least_direct_gap_eV": 1.56, "magnetic_order": "none"}, "notes_on_the_results": {"notes": ["Relaxed Bi₂CdS₄: space group C2/m, 14 atoms in the primitive cell, 25.73 Å³ per atom, 6.07 g/cm³", "Neighbours: Bi1 has 6 S at 2.68 to 3.09 Å [BiS₆ octahedron, uneven bonds, angles 85 to 98°]. Bi2 has 5 S (1 at 2.63, 2 at 2.75 and 2 at 2.98 Å) [2 more S at 3.54 Å]. Cd1 and Cd2 have 6 S at 2.57 to 2.85 Å [CdS₆ octahedron, uneven bonds, angles 84 to 96°]. S1 has 1 Cd at 2.57 Å and 3 Bi (2 at 2.75 and 1 at 3.09 Å). S2 has 1 Cd at 2.64 Å and 2 Bi at 2.75 Å. S3 has 3 Bi (1 at 2.63 and 2 at 2.98 Å) and 2 Cd at 2.85 Å. S4 has 3 Bi (1 at 2.68 and 2 at 2.97 Å) and 2 Cd at 2.82 Å. The shortest Bi–Cd distance is 3.93 Å.", "The strongest bonds, judged by their lengths, form layers, and the shortest contact between those is Bi–S at 3.09 Å.", "Formation energy: −0.426 eV per atom, from rhombohedral Bi (space group R-3m), hcp Cd (space group P6_3/mmc) and orthorhombic S₈ (space group Fddd).", "Magnetism: no moments survive from a start with parallel spins.", "Band gap (PBE): 1.44 eV, indirect, from a point near k = (0, 0.2, 0) to a point near k = (0.67, 0, 0). The least direct gap is 1.56 eV, at a point near k = (0.67, 0, 0). Spin–orbit coupling, which is left out, may narrow or close this gap. In our tests on 266 insulators with bismuth, pooled over methods from PBE and r²SCAN to hybrids and G₀W₀, it took 0.45 eV off the gap in the median, and up to 1.7. Here k is in the reciprocal axes of the conventional cell."]}, "run_times": {"this_calculation": ["The learned potential PET-MAD, first guess at the structure, which DFT may not use (14 atoms): 14 s on 4 vCPUs (AMD EPYC).", "VASP, PBE single point (14 atoms, 25 k-points, spin-polarised, light settings): 60 s on 16 vCPUs (Intel Xeon).", "The learned potential PET-OMat, finite-difference Hessian to precondition DFT's relaxation, 2 runs (14 atoms): 9 to 10 s each on 4 vCPUs.", "VASP, PBE relaxation, 2 runs (14 atoms): 2.6 min (25 k-points, 5 steps) and 3.5 min (64 k-points, 3 steps) on 16 vCPUs (Intel Xeon).", "VASP, PBE single point with band energies (14 atoms, 36 k-points, bands at 94 k-points): 3.0 min on 16 vCPUs (Intel Xeon).", "Together these used 2.7 vCPU-hours."]}}